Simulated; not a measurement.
{"formula": "Mg3CdTe4", "space_group": "P-43m", "property": "a dopant's or impurity's charge states, levels and formation energy", "of": {"defect": "interstitial Fe"}, "series": ["Guests between the atoms in Mg3CdTe4 (P-43m)", "Fe between the atoms in different crystals"], "results": {"r²SCAN+rVV10": {"method": {"name": "r²SCAN+rVV10 supercell at one k-point, searched from several starting structures in PBEsol, corrected for its size, and set against HSE06's band edges, with the energies of the states that are stable or nearly so from a larger supercell of 96 atoms", "program": "VASP 6.6.1 for the supercells and the alignment of the band edges, and our DFT code for the host's permittivities, gap in HSE06 and competing phases, with our own scripts for the search, the relaxations and the size correction", "known_error": "As it's run here, against 10 measured levels of interstitials (all in Si or Ge), this method was 0.08 eV off on average, or 7% of the gap (18% at worst), where guessing mid-gap is 27% off. Any that it didn't find in the gap (2) count as at its edge. That passed our mark. The tests of the method as it's run here weren't blind: the calculation, and our rules for which values count, were refined after results on those cases had been seen, though nothing was fitted to them. Formation energies were checked only for 8 interstitial 3d metals in Si, and were 0.43 eV (16%) from measured ones on average, and mostly too low.", "formation_energies": "They are VASP's, all lowered by 0.12 eV, which is our DFT code's difference from it on single points at a charge of +1, each with its own elements. That is because VASP's PAW files here are lighter. At a charge of −1 the shifted energy still lies about 0.12 eV below our DFT code's."}, "values": {"host_band_gap_in_HSE06_eV": 2.75, "stable_charges": [2, 1, -1], "further_charges_may_be_stable": true, "transition_levels": [{"charges": "+2/+1", "above_valence_band_eV": 0.95, "below_conduction_band_eV": 1.81}, {"charges": "+1/-1", "above_valence_band_eV": 2.38, "below_conduction_band_eV": 0.37}], "formation_energy_with_fermi_level_at_valence_band_top_eV": {"+3": -0.29, "+2": -0.4, "+1": 0.55, "0": 3.02, "-1": 5.31}, "formation_energy_with_fermi_level_in_mid_gap_eV": 1.93, "growth_for_these_energies": {"favours_the_defect": "most", "chemical_potentials_from_elements_at_0_K_eV": {"Fe": 0.0}, "in_equilibrium_with": ["elemental Fe"]}, "unpaired_electrons": {"+2": 4, "+1": 3, "-1": 3}, "capture_of_a_carrier": {"charge_before": 2, "captures": "electron", "zero_phonon_line_eV": 1.81, "relaxation_energy_eV": 0.26, "mean_phonon_energy_meV": 22, "huang_rhys_factor": 12.0, "classical_barrier_to_nonradiative_capture_eV": 2.32, "emission_peak_if_radiative_eV": 1.55, "emission_width_at_300_K_eV": 0.28}}, "bader_charges": {"method": "Bader's partition of r²SCAN+rVV10's density in our DFT code, on VASP's structures and spins, in units of e. They are usually much smaller than formal charges.", "by_the_cell's_charge": {"+2": {"guest": 0.71, "nearest_neighbours": [{"element": "Mg", "count": 1, "mean_charge": 1.61, "in_the_perfect_crystal": 1.6}, {"element": "Te", "count": 4, "mean_charge": -1.3, "in_the_perfect_crystal": -1.36}]}, "+1": {"guest": 0.36, "nearest_neighbours": [{"element": "Mg", "count": 6, "mean_charge": 1.61, "in_the_perfect_crystal": 1.6}, {"element": "Te", "count": 4, "mean_charge": -1.36, "in_the_perfect_crystal": -1.36}]}, "−1": {"guest": 0.03, "nearest_neighbours": [{"element": "Mg", "count": 3, "mean_charge": 1.61, "in_the_perfect_crystal": 1.6}, {"element": "Cd", "count": 1, "mean_charge": -0.03, "in_the_perfect_crystal": 0.62}, {"element": "Te", "count": 4, "mean_charge": -1.32, "in_the_perfect_crystal": -1.36}]}}}, "second_code": {"method": "Our DFT code repeated the stable states in r²SCAN+rVV10 as single points on VASP's structures and spins, with its own PAW files and its own energies of the elements. It then searched each for a lower electronic state, with the spin free and the atoms held. The structures, the band edges, any change in a larger supercell and any hydrogen-like estimate are taken from the first calculation, so those aren't checked.", "levels_above_valence_band": {"(+2/+1)": {"VASP_eV": 0.95, "dft_eV": 0.89, "difference_as_percent_of_the_gap": -2.2}, "(+1/−1)": {"VASP_eV": 2.38, "dft_eV": 2.44, "difference_as_percent_of_the_gap": 2.2}}, "formation_energy_from_the_elements_in_mid_gap": {"VASP_eV": 2.04, "dft_eV": 1.93, "difference_as_percent": -5.7}, "search_by_charge": {"+2": "It found no state more than 0.05 eV lower.", "+1": "It found no state more than 0.05 eV lower.", "−1": "It found no state more than 0.05 eV lower."}}}, "HSE06": {"method": {"name": "HSE06 supercell at one k-point, with the atoms relaxed from where r²SCAN+rVV10 left them after a search in PBEsol, and also from where the other hybrid did, and corrected for its size, with r²SCAN+rVV10's changes of energy in a larger supercell of 96 atoms", "program": "Our DFT code, after the semilocal runs in VASP 6.6.1, with our own scripts for the search, the relaxations and the size correction", "known_error": "As it's run here, against 9 measured levels of interstitials (all in Si or Ge), this method was 0.13 eV off on average, or 12% of the gap (28% at worst), where guessing mid-gap is 26% off. Any that it didn't find in the gap (2) count as at its edge. That missed our pass mark, since it lacked over a fifth of the levels. It gave no value for 1 more. The tests of the method as it's run here weren't blind: the calculation, and our rules for which values count, were refined after results on those cases had been seen, though nothing was fitted to them."}, "values": {"host_band_gap_eV": 2.75, "stable_charges": null, "transition_levels": [{"charges": "+2/+1", "above_valence_band_eV": 0.98, "below_conduction_band_eV": 1.77}, {"charges": "+1/-1", "above_valence_band_eV": null, "below_conduction_band_eV": null}], "capture_of_a_carrier": {"charge_before": 2, "captures": "electron", "zero_phonon_line_eV": 1.77, "relaxation_energy_eV": 0.3, "mean_phonon_energy_meV": 23, "huang_rhys_factor": 12.7, "classical_barrier_to_nonradiative_capture_eV": 1.82, "emission_peak_if_radiative_eV": 1.47, "emission_width_at_300_K_eV": 0.3}}}, "DD-RSH-CAM": {"method": {"name": "DD-RSH-CAM supercell at one k-point, with the atoms relaxed from where r²SCAN+rVV10 left them after a search in PBEsol, and also from where the other hybrid did, and corrected for its size, with r²SCAN+rVV10's changes of energy in a larger supercell of 96 atoms", "program": "Our DFT code, after the semilocal runs in VASP 6.6.1, with our own scripts for the search, the relaxations and the size correction", "known_error": "As it's run here, against 9 measured levels of interstitials (all in Si or Ge), this method was 0.23 eV off on average, or 20% of the gap (54% at worst), and mostly too high, where guessing mid-gap is 26% off. Any that it didn't find in the gap (2) count as at its edge. That missed our pass mark, since it lacked over a fifth of the levels. It gave no value for 1 more. The tests of the method as it's run here weren't blind: the calculation, and our rules for which values count, were refined after results on those cases had been seen, though nothing was fitted to them."}, "values": {"host_band_gap_eV": 3.36, "stable_charges": [2, 1, 0, -1], "transition_levels": [{"charges": "+2/+1", "above_valence_band_eV": 2.19, "below_conduction_band_eV": 1.16}, {"charges": "+1/0", "above_valence_band_eV": 2.78, "below_conduction_band_eV": 0.57}, {"charges": "0/-1", "above_valence_band_eV": 3.18, "below_conduction_band_eV": 0.17}], "capture_of_a_carrier": {"charge_before": 1, "captures": "hole", "zero_phonon_line_eV": 2.19, "relaxation_energy_eV": 0.35, "mean_phonon_energy_meV": 26, "huang_rhys_factor": 13.4, "classical_barrier_to_nonradiative_capture_eV": 2.44, "emission_peak_if_radiative_eV": 1.84, "emission_width_at_300_K_eV": 0.33}}}}, "agreement": "The functionals r²SCAN+rVV10 and DD-RSH-CAM agree that this defect can turn positive (a donor level) or negative (an acceptor level), but not on its charges: in r²SCAN+rVV10 it is stable at a charge of +2, +1 and −1; in DD-RSH-CAM at +2, +1, 0 and −1. A level counts here however deep it is, and needn't dope the crystal. Further charges may be stable in r²SCAN+rVV10. The defect has no settled list of charges in HSE06. The one level that can be compared is (+2/+1): r²SCAN+rVV10, HSE06 and DD-RSH-CAM put it 35%, 36% and 65% of the way up their gaps, and differ by 30% of the gap. Levels that aren't settled in HSE06 are left out of this comparison, and may differ more. These results aren't independent: the hybrids start from r²SCAN+rVV10's structures and spins, or from each other's, and try no other charge, and r²SCAN+rVV10 takes HSE06's band edges. At a charge of 0 their spins differ, with a net moment of 2 μB in r²SCAN+rVV10 and 4 μB in DD-RSH-CAM.", "formation_energy_from_the_elements_in_mid_gap": {"about": "The guest comes from its element at 0 K, and any atom that it replaces returns to its own, so no compound limits their chemical potentials. The Fermi level is in the middle of HSE06's gap, and each method has its own lowest charge there. The elements have r²SCAN's structures and magnetic orders in each method, but for weak moments and moves worth under 0.05 eV, and any change that r²SCAN found in a larger supercell is added in each. Unless it's noted otherwise, the r²SCAN and rev-vdW-DF2 values are VASP's, shifted by our DFT code's difference from it on single points in r²SCAN. The HSE06 value comes from the same code and supercells as its levels, with no dispersion forces. The rev-vdW-DF2 value comes from single points in VASP on r²SCAN's structures and spins, at each charge within 0.5 eV of the lowest in r²SCAN. HSE06's and rev-vdW-DF2's formation energies haven't been checked against measurements.", "r²SCAN+rVV10": {"program": "VASP, shifted towards our DFT code", "charge": 1, "energy_eV": 1.93}, "HSE06": {"no_value": "It isn't settled in this method."}, "rev-vdW-DF2": {"program": "VASP, shifted towards our DFT code", "charge": 1, "energy_eV": 2.17}, "agreement": {"on_the_sign": "they agree", "spread_eV": 0.24, "spread_as_percent_of_the_mean_size": 12}}, "explaining_quantities": {"about": "These are for the first supercell, and the charges that came out stable, except those whose energy is only an estimate. Each functional relaxes from the last one's structure, and stops once it's predicted to gain under 8 meV more (16 in r²SCAN, after its first step), so distances may be a few hundredths of an Å off its own minimum, or still the last one's. One k-point can split bonds that should be equal, by as much as 6% for a soft centre in a narrow gap, and so a splitting of that size doesn't show a real distortion. A guest's move off its site may be false too. Orbitals are Kohn–Sham ones at the supercell's one k-point, which misses the band edges, and count from that functional's own valence-band top with no correction for the cell's charge, so they aren't transition levels. The nearest atoms needn't all be bonded.", "host_band_edges_on_r²SCAN+rVV10's_structure_with_the_mean_potentials_aligned": {"r²SCAN+rVV10": {"valence_band_top_eV": 0.0, "conduction_band_bottom_eV": 2.4}, "HSE06": {"valence_band_top_eV": -0.29, "conduction_band_bottom_eV": 2.46}}, "host_static_permittivity_in_r²SCAN_principal_values": [7.9, 7.9, 7.9], "r²SCAN+rVV10": {"moments_and_shares": "within VASP's atomic spheres", "by_charge": {"+2": {"nearest_atoms_Å": {"Te": [2.71, 2.71, 2.72, 2.72], "Mg": [3.3, 3.35, 3.36, 3.36, 3.36, 3.36]}, "largest_move_of_a_host_atom_Å": 0.2, "the_cell's_moment_μB": 4, "moment_on_the_guest_μB": 3.37, "highest_filled_orbital": {"eV": 0.32, "percent_on_the_guest": 86}, "lowest_empty_orbital": {"eV": 1.02, "percent_on_the_guest": 91}}, "+1": {"nearest_atoms_Å": {"Te": [2.75, 2.75, 2.76, 2.76], "Mg": [3.25, 3.27, 3.28, 3.28, 3.28, 3.29]}, "largest_move_of_a_host_atom_Å": 0.12, "the_cell's_moment_μB": 3, "moment_on_the_guest_μB": 2.81, "highest_filled_orbital": {"eV": 1.48, "percent_on_the_guest": 88}, "lowest_empty_orbital": {"eV": 2.68, "percent_on_the_guest": 18}}, "-1": {"nearest_atoms_Å": {"Cd": [2.74], "Te": [2.77, 2.81, 2.83, 2.88], "Mg": [2.78, 2.78, 2.8]}, "largest_move_of_a_host_atom_Å": 2.05, "the_cell's_moment_μB": 3, "moment_on_the_guest_μB": 2.78, "highest_filled_orbital": {"eV": 1.83, "percent_on_the_guest": 27}, "lowest_empty_orbital": {"eV": 3.08, "percent_on_the_guest": 23}}}}, "HSE06": {"moments_and_shares": "Hirshfeld's and Voronoi's, in our DFT code", "by_charge": {"+2": {"is_settled": false, "nearest_atoms_Å": {"Te": [2.72, 2.72, 2.72, 2.72], "Mg": [3.34, 3.35, 3.35, 3.36, 3.36, 3.37]}, "largest_move_of_a_host_atom_Å": 0.22, "the_cell's_moment_μB": 4, "moment_on_the_guest_μB": 3.57, "highest_filled_orbital": {"eV": -0.37, "percent_on_the_guest": 1}, "lowest_empty_orbital": {"eV": 2.29, "percent_on_the_guest": 78}}, "+1": {"is_settled": false, "nearest_atoms_Å": {"Te": [2.77, 2.78, 2.78, 2.78], "Mg": [3.25, 3.27, 3.27, 3.28, 3.28, 3.28]}, "largest_move_of_a_host_atom_Å": 0.14, "the_cell's_moment_μB": 3, "moment_on_the_guest_μB": 2.84, "highest_filled_orbital": {"eV": 0.89, "percent_on_the_guest": 77}, "lowest_empty_orbital": {"eV": 3.14, "percent_on_the_guest": 14}}, "-1": {"is_settled": false, "nearest_atoms_Å": {"Cd": [2.78], "Mg": [2.78, 2.79, 2.81], "Te": [2.79, 2.83, 2.83, 2.91]}, "largest_move_of_a_host_atom_Å": 2.03, "the_cell's_moment_μB": 3, "moment_on_the_guest_μB": 2.85, "highest_filled_orbital": {"eV": 1.87, "percent_on_the_guest": 13}, "lowest_empty_orbital": {"eV": 3.59, "percent_on_the_guest": 5}}}}, "DD-RSH-CAM": {"moments_and_shares": "Hirshfeld's and Voronoi's, in our DFT code", "by_charge": {"+2": {"nearest_atoms_Å": {"Te": [2.76, 2.76, 2.76, 2.76], "Mg": [3.34, 3.35, 3.36, 3.36, 3.36, 3.37]}, "largest_move_of_a_host_atom_Å": 0.24, "the_cell's_moment_μB": 4, "moment_on_the_guest_μB": 3.79, "highest_filled_orbital": {"eV": -0.39, "percent_on_the_guest": 0}, "lowest_empty_orbital": {"eV": 3.48, "percent_on_the_guest": 18}}, "+1": {"nearest_atoms_Å": {"Te": [2.79, 2.79, 2.8, 2.8], "Mg": [3.25, 3.27, 3.28, 3.28, 3.28, 3.28]}, "largest_move_of_a_host_atom_Å": 0.14, "the_cell's_moment_μB": 3, "moment_on_the_guest_μB": 2.94, "highest_filled_orbital": {"eV": 0.59, "percent_on_the_guest": 74}, "lowest_empty_orbital": {"eV": 3.79, "percent_on_the_guest": 15}}, "0": {"nearest_atoms_Å": {"Te": [2.81, 2.82, 2.82, 2.85], "Cd": [2.93], "Mg": [2.95, 3.01, 3.05]}, "largest_move_of_a_host_atom_Å": 2.06, "the_cell's_moment_μB": 4, "moment_on_the_guest_μB": 3.75, "highest_filled_orbital": {"eV": 1.75, "percent_on_the_guest": 10}, "lowest_empty_orbital": {"eV": 3.99, "percent_on_the_guest": 12}}, "-1": {"nearest_atoms_Å": {"Mg": [2.81, 2.81, 2.82], "Te": [2.82, 2.84, 2.84, 3.01], "Cd": [2.87]}, "largest_move_of_a_host_atom_Å": 1.98, "the_cell's_moment_μB": 3, "moment_on_the_guest_μB": 3.03, "highest_filled_orbital": {"eV": 1.95, "percent_on_the_guest": 10}, "lowest_empty_orbital": {"eV": 4.19, "percent_on_the_guest": 6}}}}}, "structure": {"host": {"relaxed_in": "r²SCAN+rVV10", "relaxed_by": "our DFT code", "cell": {"a": 6.458}, "sites": [["Mg", "3c", 0, 0.5, 0.5], ["Cd", "1a", 0, 0, 0], ["Te", "4e", 0.2529, 0.2529, 0.2529]], "starting_structure": "an ordered model of a disordered alloy, made by putting other elements into a structure from the Materials Project or the Crystallography Open Database and relaxing it with the learned potential PET-OMat"}, "defect_in_r²SCAN+rVV10": {"supercell_vectors_Å": [[6.458, -6.458, 6.458], [6.458, -6.458, -6.458], [6.458, 12.917, 0.0]], "the_16_nearest_atoms_from_the_guest_by_charge_Å": {"+2": [["Te", 1.57, -1.57, 1.54], ["Te", -1.58, 1.57, 1.53], ["Te", -1.56, -1.56, -1.58], ["Te", 1.56, 1.57, -1.58], ["Mg", 0.0, 0.0, 3.3], ["Mg", 3.35, 0.01, -0.02], ["Mg", 0.0, -3.36, -0.02], ["Mg", 0.0, 0.0, -3.36], ["Mg", -0.01, 3.36, -0.03], ["Mg", -3.36, -0.01, -0.02], ["Te", -1.62, -1.61, 4.83], ["Te", 1.61, 1.61, 4.84], ["Te", 1.6, 4.86, 1.6], ["Te", -1.61, -4.87, 1.59], ["Te", -4.89, -1.62, 1.6], ["Te", 4.89, 1.61, 1.59]], "+1": [["Te", -1.59, 1.59, 1.57], ["Te", 1.6, -1.6, 1.57], ["Te", 1.59, 1.59, -1.6], ["Te", -1.59, -1.6, -1.6], ["Mg", 0.0, 0.0, 3.25], ["Mg", -3.27, -0.01, -0.01], ["Mg", 0.0, 3.28, -0.02], ["Mg", 3.28, 0.0, -0.01], ["Mg", 0.0, 0.0, -3.28], ["Mg", 0.0, -3.29, -0.01], ["Te", 1.6, 1.6, 4.84], ["Te", -1.6, -1.61, 4.84], ["Te", 1.6, 4.86, 1.59], ["Te", -4.87, -1.61, 1.59], ["Te", -1.6, -4.87, 1.59], ["Te", 4.88, 1.59, 1.59]], "-1": [["Cd", 1.59, -1.58, -1.57], ["Te", 1.11, 2.26, -1.15], ["Mg", 2.72, 0.38, 0.37], ["Mg", -0.35, 0.32, -2.74], ["Mg", -0.37, -2.76, 0.36], ["Te", 1.17, -1.2, 2.26], ["Te", -2.26, -1.21, -1.19], ["Te", -1.7, 1.61, 1.68], ["Mg", -0.51, 3.79, 0.51], ["Mg", -3.83, 0.4, 0.43], ["Mg", -0.45, 0.4, 3.83], ["Te", 4.48, -1.18, -1.17], ["Te", 1.21, -4.49, -1.18], ["Te", 1.21, -1.24, -4.5], ["Te", -1.99, 1.95, -4.35], ["Te", 4.33, 2.02, 2.02]]}}}, "notes": {"on all the methods": ["Charges from +4 to −4 were calculated, in a supercell of 48 atoms whose images lie 11.2 Å apart. There, at one mean-value k-point, away from Γ, VASP relaxed 210 defect structures with PBEsol, and then, with r²SCAN+rVV10, the best at each charge that the defect held. A relaxation stops, often at its first step in the second functional, once it is predicted to gain under 4 meV more in the first or 8 meV in the second (16 after its first step), and that gain is counted. One that runs out of steps may have up to 50 meV left. The size correction (after Kumagai and Oba) uses a static permittivity of 7.9. Of the structures in PBEsol, 120 began from random places, at charges of +3, +2, +1, 0 and −1, and one of these came to no usable end. An earlier best structure at each such charge was also relaxed further in PBEsol, towards a tolerance of 0.2 meV. Where PBEsol left other forms near the best there, the lowest few were relaxed in r²SCAN+rVV10 too. Last, ten in PBEsol began from the best structure of a nearby charge. That stage, with its finds carried to nearby charges, lowered the first supercell's own state by 0.10 eV at 0 and 0.44 eV at −1. Since the first supercell's size can decide between close structures, two more of them, at a charge of +1, were relaxed in r²SCAN+rVV10 in a larger one too. No clearly lower state came of that.", "Only its likeliest places and some random ones were calculated, so a lower one may have been missed.", "A guest that takes a host atom's site, and leaves that atom between the others, can count as this defect too, but the search often misses such forms. The values aren't compared with those of the two as separate defects, which may cost less.", "Only the nearest neighbours are listed, so longer bonds may be left out.", "Every value leaves out spin–orbit coupling, which in r²SCAN+rVV10 narrows the host's gap by 0.26 eV (11%).", "The host was relaxed with its symmetry kept. On a coarser k-mesh that both codes took, VASP's gap with the supercell's PAW files differs from our DFT code's in HSE06 by −0.081 eV (−3.0%), and in DD-RSH-CAM by −0.085 eV (−2.5%). The conduction-band bottom is set by our DFT code's gap, so depths below it from VASP's cells would change by as much against VASP's own.", "DD-RSH-CAM's share of exact exchange comes from the electronic permittivity in r²SCAN, and wasn't made self-consistent. Fitted to the screening in the random-phase approximation on r²SCAN's bands, its inverse range is 1.11 Å⁻¹.", "The search can still miss a lower structure. In 91 settled defects of a random sample, twelve further random starting structures at each charge that they held lowered the least energy at some Fermi level by over 0.1 eV in 11, in r²SCAN's first supercell. The median of those falls was 0.4 eV (17% of the gap), and the largest 1.9 eV. Counting unstable charges too, 27 of 424 states fell by over 0.1 eV. This record's search had one more round than was tested there, and how often that still misses a structure wasn't measured.", "At a charge of 0 and −1, the search's last stage replaced its earlier state, for a gain of under 0.5 eV. That earlier state could still be the lower in a larger supercell or a hybrid.", "To scale any error here, 0.1 eV is 3.6% of this crystal's gap in HSE06. The tests and other runs of ours that the methods' notes cite mostly used earlier builds of the programs."], "on r²SCAN+rVV10": ["Aligned by the mean electrostatic potential, HSE06's valence-band top lies 0.29 eV below r²SCAN+rVV10's, and its conduction-band bottom 0.06 eV above r²SCAN+rVV10's, whose gap is 2.40 eV with the supercell's settings. Unless it is said below, a deep level stays put while those edges move, so its depth changes by that edge's shift.", "With r²SCAN+rVV10, VASP also relaxed the states that are stable or nearly so in a larger supercell, of 96 atoms whose images lie 15.8 Å apart, and corrected them likewise. That changed their energies by −0.06 eV at +3, −0.02 eV at +2, −0.08 eV at +1, +0.01 eV at 0 and −0.12 eV at −1. The results include those changes, while the structures and the relaxation that follows a capture are the first cell's. Any other charge takes the change of the nearest one that was repeated. Counting from the valence-band top, the first cell alone gave (+2/+1) at 1.01 eV; (+1/0) at 2.38 eV; (0/−1) at 2.42 eV.", "The level (+1/−1) takes more than one electron at once, but there the charge 0 lies 0.08 eV higher, so near that a negative U isn't shown.", "At a charge of +2, with four unpaired electrons and 93% of the atoms' spin on one Fe, it has 4 Te at 2.71 Å and 1 Mg at 3.30 Å. At a charge of +1, with three unpaired electrons and 98% of the atoms' spin on one Fe, it has 4 Te at 2.76 Å and 6 Mg at 3.25 to 3.29 Å. At a charge of −1, with three unpaired electrons and 95% of the atoms' spin on one Fe, it has 1 Cd at 2.74 Å, 4 Te at 2.77 to 2.88 Å and 3 Mg at 2.78 to 2.80 Å, and one Cd atom has moved 2.1 Å towards it.", "At a charge of +2 the defect can capture an electron from the conduction-band bottom, which frees 1.81 eV. The atoms then move, by 2.4 amu^½ Å in mass-weighted distance, and give 0.26 eV to phonons, so the emission peaks at 1.55 eV. Of that relaxation, 0.08 eV is the correction for the cell's size, mostly for the ions' polarisation beyond it. The motion and its forces are only those within the cell. By the forces that set off that motion, the phonons' mean energy is 22 meV, and so the Huang–Rhys factor is 12. That makes the band 0.18 eV wide at half its height in the cold, and 0.28 eV at 300 K. The two states' parabolas cross 2.3 eV up, which is the classical barrier to capture without light. Any error in HSE06's gap passes into these energies. Stiff modes rule the phonons' mean energy, so the Huang–Rhys factor is a lower bound. This isn't the light of a transition within Fe's own d or f shells, which wasn't calculated. In our tests of an earlier version of this method in GaN, emission peaks were 0.15 to 0.9 eV too low, or 4 to 26% of its gap.", "Where Fe has a partly filled d or f shell, its levels are less sure, since r²SCAN misplaces such a shell.", "With the Fermi level at the valence-band top, the formation energy is 9.21 eV at a charge of −2, 12.82 eV at −3 and 17.28 eV at −4. By these runs those charges are never stable, and in a larger cell the defect may not keep them.", "With the Fermi level less than 0.20 eV above the valence-band top its energy is below zero, so it would form until it had pushed the Fermi level back.", "The size correction reaches 1.9 eV in the first supercell, so the energy at a charge of +3 is less sure. HSE06 often makes so wide a gap too narrow, by a few tenths of an eV or, in the widest, by over 2 eV, so levels may lie further from one edge or both than is given, and one just inside the true gap may be missed. The edges' error also passes into the formation energies of charged states, and of those with a shallow or localised carrier.", "The chemical potentials rest on energies at 0 K in r²SCAN+rVV10, by our DFT code, of the elements, the host and any competing phases, each relaxed within its symmetry and searched for lower magnetic states in small cells. Those phases were picked from lists of known and predicted crystals by earlier calculations and learned potentials' estimates, so one may have been missed. Unmeasured cells that seem to be only the host with a little of the guest weren't counted."], "on HSE06": ["Our DFT code then relaxed the perfect cell and eleven of the defect's structures in HSE06, on the same lattice but without dispersion forces. The perfect cell's atoms hardly moved. The valence-band top and the gap of 2.75 eV are HSE06's by our DFT code for the crystal's own cell, whose atoms were relaxed likewise, but on a k-mesh and with its symmetry kept. That hardly changed the gap.", "At each structure's end our DFT code searched for a lower electronic state, with the net spin free. The atoms were held in that search, so it can miss a state that is lower only once they have moved. For the states that count it found none more than 0.03 eV lower.", "At a charge of 0 the defect was also relaxed from the structure and spin that it has in DD-RSH-CAM, which gave no clearly lower state that it holds tightly. At a charge of −2 the defect was also relaxed from the structure and spin that it has in DD-RSH-CAM, which gave the state that counts, whose gain on relaxing is from there.", "With r²SCAN+rVV10, VASP also relaxed the states that are stable or nearly so in a larger supercell, of 96 atoms whose images lie 15.8 Å apart, and corrected them likewise. That changed their energies by −0.06 eV at +3, −0.02 eV at +2, −0.08 eV at +1, +0.01 eV at 0 and −0.12 eV at −1. HSE06 wasn't run in that cell, and its energies at those charges are given the same changes. Any other charge takes the change of the nearest one that was repeated.", "As the Fermi level rises through the gap, the defect's charge seems to go from +2 to +1, then −1. (+2/+1) lies 0.98 eV above the valence-band top and 1.77 eV below the conduction-band bottom. (+1/−1) isn't settled: at a charge of 0, a further electron may well be held like the one before it, but this method can't show by how much. Whatever that state's energy, the charges +1 and −1 cross 2.53 eV above the valence-band top and 0.22 eV below the conduction-band bottom, so the donor level is at least that deep. The charge of −1 may not be stable at all, since the state at a charge of 0 may lie lower.", "Counting from the valence-band top, the study from r²SCAN+rVV10's energies, in the same gap, has (+2/+1) at 0.95 eV; (+1/−1) at 2.38 eV.", "At a charge of +2, with four unpaired electrons and 89% of the atoms' spin on one Fe, it has 4 Te at 2.72 Å. At a charge of +1, with three unpaired electrons and 95% of the atoms' spin on one Fe, it has 4 Te at 2.78 Å and 6 Mg at 3.25 to 3.28 Å. At a charge of −1, with three unpaired electrons and 92% of the atoms' spin on one Fe, it has 3 Mg at 2.79 Å, 1 Cd at 2.78 Å and 4 Te at 2.79 to 2.91 Å, and one Cd atom has moved 2.0 Å towards it.", "The defect's own relaxation in HSE06 gained 0.01 eV at +3, 0.01 eV at +2, 0.01 eV at +1, 0.07 eV at 0, 0.02 eV at −1, 0.10 eV at −2, 0.15 eV at −3 and 0.07 eV at −4.", "At a charge of +2 the defect can capture an electron from the conduction-band bottom, which frees 1.77 eV. The atoms then move, by 2.7 amu^½ Å in mass-weighted distance, and give 0.30 eV to phonons, so the emission peaks at 1.47 eV. Of that relaxation, 0.08 eV is the correction for the cell's size, mostly for the ions' polarisation beyond it. The motion and its forces are only those within the cell. By the forces that set off that motion, the phonons' mean energy is 23 meV, and so the Huang–Rhys factor is 13. That makes the band 0.20 eV wide at half its height in the cold, and 0.30 eV at 300 K. The two states' parabolas cross 1.8 eV up, which is the classical barrier to capture without light. Any error in HSE06's gap passes into these energies. Stiff modes rule the phonons' mean energy, so the Huang–Rhys factor is a lower bound. This isn't the light of a transition within Fe's own d or f shells, which wasn't calculated. This hybrid's light, as it's calculated here, wasn't checked against measurement.", "Where Fe has a partly filled d or f shell, its levels are less sure, since its starting structures and spins come from semilocal functionals, and a hybrid too can misplace such a shell.", "These further numbers aren't settled. By HSE06's own states, at +3, +2, +1, 0, −1, −2, −3 and −4, (+1/0) lies 0.02 eV inside the conduction band.", "HSE06 often makes so wide a gap too narrow, by a few tenths of an eV or, in the widest, by over 2 eV, so levels may lie further from one edge or both than is given, and one just inside the true gap may be missed."], "on DD-RSH-CAM": ["Our DFT code then relaxed the perfect cell and ten of the defect's structures in DD-RSH-CAM, on the same lattice but without dispersion forces. The perfect cell's atoms moved by up to 0.01 Å, which gained 0.00 eV, and the defect's structures were given the same moves beforehand. The valence-band top and the gap of 3.36 eV are DD-RSH-CAM's by our DFT code for the crystal's own cell, whose atoms were relaxed likewise, but on a k-mesh and with its symmetry kept. That narrowed the gap by 0.01 eV. DD-RSH-CAM's share of exact exchange falls from 100% at short range to 18% at long range, which is the inverse of the crystal's electronic permittivity, and is half way between at 0.4 Å.", "At each structure's end our DFT code searched for a lower electronic state, with the net spin free. The atoms were held in that search, so it can miss a state that is lower only once they have moved. At a charge of 0 the state that counts is that search's, with four unpaired electrons, and lies 0.53 eV below the state with two unpaired electrons from which the search began, which is part of its gain on relaxing. At a charge of −2 the state that counts is that search's, with four unpaired electrons, and lies 0.85 eV below the state with two unpaired electrons from which the search began, which is part of its gain on relaxing.", "At a charge of 0 the defect was also relaxed from the structure and spin that it has in HSE06, which gave no clearly lower state that it holds tightly.", "With r²SCAN+rVV10, VASP also relaxed the states that are stable or nearly so in a larger supercell, of 96 atoms whose images lie 15.8 Å apart, and corrected them likewise. That changed their energies by −0.06 eV at +3, −0.02 eV at +2, −0.08 eV at +1, +0.01 eV at 0 and −0.12 eV at −1. DD-RSH-CAM wasn't run in that cell, and its energies at those charges are given the same changes. Any other charge takes the change of the nearest one that was repeated.", "As the Fermi level rises through the gap, the defect's charge goes from +2 to +1, then 0, then −1. (+2/+1) lies 2.19 eV above the valence-band top and 1.16 eV below the conduction-band bottom. (+1/0) lies 2.78 eV above the valence-band top and 0.57 eV below the conduction-band bottom. (0/−1) lies 3.18 eV above the valence-band top and 0.17 eV below the conduction-band bottom.", "Counting from the valence-band top, the study from r²SCAN+rVV10's energies, in HSE06's gap of 2.8 eV, has (+2/+1) at 0.95 eV; (+1/−1) at 2.38 eV. That puts (+2/+1) 1.81 eV and (+1/−1) 0.37 eV below HSE06's conduction-band bottom.", "At a charge of +2, with four unpaired electrons and 95% of the atoms' spin on one Fe, it has 4 Te at 2.76 Å and 5 Mg at 3.36 Å. At a charge of +1, with three unpaired electrons and 98% of the atoms' spin on one Fe, it has 4 Te at 2.79 Å and 6 Mg at 3.25 to 3.28 Å. At a charge of 0, with four unpaired electrons and 93% of the atoms' spin on one Fe, it has 4 Te at 2.81 to 2.85 Å, 1 Cd at 2.93 Å and 3 Mg at 2.95 to 3.05 Å, and one Cd atom has moved 2.1 Å towards it. At a charge of −1, with three unpaired electrons and 96% of the atoms' spin on one Fe, it has 3 Mg at 2.82 Å, 4 Te at 2.82 to 3.01 Å and 1 Cd at 2.87 Å, and one Cd atom has moved 2.0 Å towards it.", "The defect's own relaxation in DD-RSH-CAM gained 0.02 eV at +3, 0.04 eV at +2, 0.02 eV at +1, 0.76 eV at 0, 0.08 eV at −1, 1.16 eV at −2, 0.18 eV at −3 and 0.20 eV at −4.", "At a charge of +1 the defect can capture a hole from the valence-band top, which frees 2.19 eV. The atoms then move, by 2.7 amu^½ Å in mass-weighted distance, and give 0.35 eV to phonons, so the emission peaks at 1.84 eV. Of that relaxation, 0.12 eV is the correction for the cell's size, mostly for the ions' polarisation beyond it. The motion and its forces are only those within the cell. By the forces that set off that motion, the phonons' mean energy is 26 meV, and so the Huang–Rhys factor is 13. That makes the band 0.22 eV wide at half its height in the cold, and 0.33 eV at 300 K. The two states' parabolas cross 2.4 eV up, which is the classical barrier to capture without light. Any error in DD-RSH-CAM's gap passes into these energies. Stiff modes rule the phonons' mean energy, so the Huang–Rhys factor is a lower bound. This isn't the light of a transition within Fe's own d or f shells, which wasn't calculated. This hybrid's light, as it's calculated here, wasn't checked against measurement.", "Where Fe has a partly filled d or f shell, its levels are less sure, since its starting structures and spins come from semilocal functionals, and a hybrid too can misplace such a shell."]}, "run_times": ["HSE06 single point, with a search for lower states, in our DFT code, 2 runs (48 to 49 atoms): 387 to 581 s each on 8 vCPUs (AMD EPYC, Intel Xeon).", "HSE06 relaxation, with a search for lower states, in our DFT code, 13 runs (48 to 49 atoms): 166 to 5,448 s each on 8 vCPUs (AMD EPYC, Intel Xeon).", "HSE06 band edges of the host in our DFT code, 2 runs (8 atoms): 9 to 14 s each on 16 vCPUs (AMD EPYC).", "HSE06 relaxation of the host's own cell in our DFT code (8 atoms): 12 s on 8 vCPUs (Intel Xeon).", "DD-RSH-CAM single point, with a search for lower states, in our DFT code, 2 runs (48 to 49 atoms): 474 to 5,380 s each on 8 vCPUs (AMD EPYC, Intel Xeon).", "DD-RSH-CAM relaxation, with a search for lower states, in our DFT code, 12 runs (48 to 49 atoms): 357 to 28,566 s each on 8 vCPUs (AMD EPYC, Intel Xeon).", "DD-RSH-CAM band edges of the host in our DFT code, 2 runs (8 atoms): 14 to 17 s each on 16 vCPUs (AMD EPYC).", "DD-RSH-CAM relaxation of the host's own cell in our DFT code (8 atoms): 51 s on 8 vCPUs (Intel Xeon).", "HSE06 single point of a reference in our DFT code (1 atoms): 43 s on 8 vCPUs (AMD EPYC).", "r²SCAN+rVV10 single point, with a search for lower states, in our DFT code, 4 runs (48 to 49 atoms): 138 to 347 s each on 8 vCPUs (AMD EPYC, Intel Xeon).", "r²SCAN+rVV10 single point of a reference in our DFT code (1 atoms): 4 s on 8 vCPUs (AMD EPYC)."]}